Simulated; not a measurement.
{"formula": "BaLa2NiO5", "space_group": "Immm", "property": "relaxed structure and formation energy", "method": {"name": "r²SCAN+U (U = 2.4 eV on Ni)", "program": "dft", "known_error": "On oxides and halides with a U in our tests, it missed measured formation enthalpies by 0.03 eV per atom and volumes by 1% on average. Its competing phases and elements may have used any of our builds. Put on one zero, their energies agreed within 0.13 meV per atom in nine of ten, but about one magnetic run in fifty ended in another state."}, "notes": ["The hull is built from a list of measured and predicted phases of these elements, in the same method. Most of those were relaxed by a learned potential and then loosely by DFT, which in a few left the potential's cell as it was.", "The energies of the metals with a U, and of O₂, F₂ and Cl₂, each have a shift that is fitted to measured formation enthalpies.", "A label such as O1 counts that element's sites, in the structure's order.", "The formation energy is relative to bcc Ba, double hcp La, Ni's fitted energy and O₂'s fitted energy.", "Our list of phases has no other structure of this formula, so none was compared.", "Its gap is called direct or indirect in the zone of the magnetic cell, which is twice as large as the crystal's primitive cell and folds its bands.", "In our tests on oxides of divalent Mn or Ni, the gap in r²SCAN with a U was mostly too narrow, by up to 1.8 eV.", "r²SCAN+U can choose the wrong magnetic order, or give one to a crystal that really has none."], "caution": "Some of these results are doubtful; see the notes after them.", "values": {"formation_energy_eV_per_atom": -3.013, "energy_above_hull_meV_per_atom": 0, "band_gap_eV": 2.59, "gap_is_direct": false, "least_direct_gap_eV": 2.72, "density_g_per_cm3": 6.61, "volume_Å3_per_atom": 15.46, "magnetic_order": "antiferromagnetic", "kind_of_order_is_decided_in_this_method": true, "net_moment_μB_per_formula_unit": 0.0, "dimensions_of_bonding": 3, "is_polar": false, "nearest_neighbours_Å": {"Ni–O": 1.94, "La–O": 2.4, "Ba–O": 3.0}, "neighbours": {"Ba": "10 O (8 at 3.00 and 2 at 3.02 Å)", "La": "7 O (1 at 2.40, 2 at 2.42 and 4 at 2.54 Å)", "Ni": "6 O (2 at 1.94 and 4 at 2.23 Å, the nearest two 180° apart) [NiO₆ octahedron, uneven bonds, angles 82 to 98°]", "O1": "2 Ni at 1.94 Å (180° apart), 2 La at 2.40 Å and 2 Ba at 3.02 Å", "O2": "1 Ni at 2.23 Å, 3 La (1 at 2.42 and 2 at 2.54 Å) and 2 Ba at 3.00 Å"}, "shortest_distances_of_other_pairs_Å": {"La–Ni": 3.08, "Ba–Ni": 3.59, "La–La": 3.77, "Ba–La": 3.85, "Ba–Ba": 3.89, "Ni–Ni": 3.89}, "lowest_mixture_of_other_formulas": [{"formula": "BaLa2O4", "space_group": "Pnma", "share_of_atoms": 0.778, "formation_energy_eV_per_atom": -3.517, "structure_is_from": "the Materials Project"}, {"formula": "NiO", "space_group": "Fm-3m", "share_of_atoms": 0.222, "formation_energy_eV_per_atom": -1.234, "structure_is_from": "the Materials Project"}], "energy_above_that_mixture_meV_per_atom": -4}, "structure": {"cell": {"a": 3.888, "b": 6.038, "c": 11.851}, "sites": [["Ba", "2a", 0, 0, 0], ["La", "4j", 0.5, 0, 0.2979], ["Ni", "2c", 0.5, 0.5, 0], ["O", "2d", 0.5, 0, 0.5], ["O", "8l", 0, 0.2422, 0.3584]], "relaxed_in": "r²SCAN+U (U = 2.4 eV on Ni)", "before_relaxation": {"source": "a calculated one from the Open Quantum Materials Database", "space_group": "Immm", "cell": {"a": 3.858, "b": 6.001, "c": 11.788}, "sites": [["Ba", "2a", 0, 0, 0], ["La", "4j", 0.5, 0, 0.2975], ["Ni", "2c", 0.5, 0.5, 0], ["O", "2d", 0.5, 0, 0.5], ["O", "8l", 0, 0.2425, 0.3585]]}}, "notes_on_the_results": {"notes": ["A learned potential took the relaxation's first steps, and DFT finished it. Its relaxation looked for no distortion of lower symmetry, except any that an order of spins or orbitals brings. A separate calculation of its harmonic phonons, in the same method, gave an imaginary mode. That may mean that the crystal would distort at 0 K, but in a metal or a magnet it can also be only an error of that calculation. These values are for the structure as given.", "Through its 10 O, Ba shares faces with 2 Ba, 4 La and 4 Ni, edges with 4 La, and corners with 2 Ba and 8 La. Through its 7 O, La shares faces with 2 Ba and 2 Ni, edges with 2 Ba and 6 La, and corners with 4 Ba, 1 La and 2 Ni. Through its 6 O, Ni shares faces with 4 Ba and 4 La, and corners with 4 La and 2 Ni (Ni–O–Ni 180°).", "The relaxed crystal is itself among the listed phases, one built by analogy with a form of BaPr₂NiO₅.", "Occupations of the d shells' natural orbitals, out of 1 for each spin, with U = 2.4 eV on Ni: Ni, majority 1.00 × 2, 0.99 × 3 and minority 1.00, 0.99, 0.98, 0.20, 0.14."]}, "run_times": {"relaxation_and_ground_state": ["The learned potential PET-OMat, first guess at the structure, which DFT may not use (9 atoms): 8 s on 4 vCPUs (AMD EPYC).", "r²SCAN+U single point, 10 runs: from 8 s (9 atoms, 64 k-points, light settings) to 23 s (9 atoms, 288 k-points, spin-polarised) on 4 vCPUs (AMD EPYC), summing to 2.2 min.", "r²SCAN+U single point (18 atoms, 160 k-points, spin-polarised): 14 s on 16 vCPUs (AMD EPYC).", "r²SCAN+U relaxation (9 atoms, 64 k-points, spin-polarised, 7 steps): 21 s on 4 vCPUs (AMD EPYC).", "r²SCAN+U single point with band energies, 3 runs (18 atoms, 160 k-points, spin-polarised): from 11 s (bands at 8 k-points) to 28 s (bands at 84 k-points) on 16 vCPUs (AMD EPYC), summing to 58 s.", "Together these used 30 vCPU-minutes."]}}